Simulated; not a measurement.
{"material": "amorphous Ga₂O₃ on GaN", "family": "amorphous insulators on GaN and silicon carbide", "design": {"channel": "GaN", "host": "Ga", "guest": null, "share": 0.1, "nitrogen": 0}, "what": "one cell of amorphous Ga₂O₃", "formula": "Ga50O75", "method": "Quenched from the melt with the learned potential PET-MAD, which also gave the vibrations, and relaxed with its cell in r²SCAN (our DFT code). The gap with vibrations is from one snapshot, so its difference from the gap at rest is noisy. A gap is at Γ. It passes over one filled level for every 20 anions, and up to as many empty ones that are spread over fewer than ten atoms. The optical permittivity is from r²SCAN in VASP.", "check_against_measurements": {"summary": "Barriers for holes were compared with 18 photoemission values from three groups, mostly of simple oxides on GaN. A change of insulator within one group's values was 0.63 eV off, against 1.03 eV for predicting no change, but among the metal oxides alone it was hardly better than predicting no change. Barriers for electrons failed the same check (1.6 eV off, no better than no change), and oxynitrides, the interface's own dipole and the other properties are unchecked.", "properties": {"barrier for holes": {"bar": "missed, with an error in a change of 0.63 eV, where 0.5 was allowed and predicting no change gives 1.03", "least_change_taken_as_resolved": "0.65 eV"}}, "failed": {"barrier for electrons": "an error in a change of 1.63 eV, against a bar of 0.50 and 1.60 for predicting no change"}}, "caveats": ["The hybrid's gaps of these glasses can miss those of real films by about 2 eV either way. Silica's is 9.9 eV against a measured 8.9 (Afanas'ev and Stesmans, 2000), and MgO's barriers on GaN are 2.3 eV for holes and 0.1 for electrons, against a measured 1.2 and 2.8 (Supardan and colleagues, 2019)."], "caution": "Some of these results are doubtful; see the notes after them.", "quench_ps": 15.0, "partly_crystallised": false, "density_g_cm3": 5.02, "optical_permittivity_zz": 3.439, "gap_ev": {"r2scan": 2.527, "hse06": 3.701, "dielectric_dependent_pbe0": 4.849, "dielectric_dependent_pbe0_with_vibrations": 4.636}, "cations": {"Ga": {"anions_around": 4.52, "median_bond_angstrom": 1.887}}, "largest_force_left_ev_angstrom": 0.04, "structure_from_learned_potential": {"lattice_angstrom": [[11.577, 0.0, 0.0], [0.0, 11.577, 0.0], [0.0, 0.0, 11.577]], "sites_fractional": [["Ga", 0.9589, 0.6402, 0.2844], ["O", 0.6695, 0.993, 0.1856], ["O", 0.4834, 0.4062, 0.6975], ["O", 0.2355, 0.0623, 0.1822], ["Ga", 0.0401, 0.7931, 0.7851], ["Ga", 0.9735, 0.8391, 0.0658], ["O", 0.2662, 0.031, 0.6742], ["Ga", 0.1511, 0.0748, 0.5671], ["Ga", 0.7773, 0.4732, 0.3185], ["Ga", 0.7721, 0.733, 0.7043], ["Ga", 0.8984, 0.9999, 0.8105], ["O", 0.115, 0.7594, 0.6527], ["O", 0.1793, 0.4512, 0.1083], ["O", 0.0628, 0.9491, 0.5311], ["O", 0.908, 0.1793, 0.8392], ["Ga", 0.8927, 0.2309, 0.18], ["Ga", 0.2315, 0.651, 0.6499], ["O", 0.4956, 0.5923, 0.5214], ["Ga", 0.4216, 0.9114, 0.9333], ["Ga", 0.9043, 0.9269, 0.5594], ["O", 0.573, 0.696, 0.1097], ["Ga", 0.4999, 0.1641, 0.889], ["O", 0.4893, 0.1753, 0.2568], ["O", 0.4605, 0.6327, 0.2838], ["O", 0.1595, 0.6822, 0.871], ["O", 0.6896, 0.5274, 0.1985], ["O", 0.9737, 0.3005, 0.0499], ["Ga", 0.5283, 0.7456, 0.5725], ["O", 0.4799, 0.0071, 0.8106], ["O", 0.3597, 0.224, 0.8246], ["Ga", 0.7497, 0.2643, 0.4237], ["O", 0.6744, 0.4875, 0.6744], ["O", 0.1493, 0.1396, 0.93], ["Ga", 0.3705, 0.9229, 0.3761], ["O", 0.8871, 0.2226, 0.4939], ["O", 0.8082, 0.321, 0.2854], ["O", 0.3774, 0.6765, 0.7038], ["O", 0.0357, 0.2539, 0.2622], ["O", 0.2729, 0.9641, 0.9381], ["Ga", 0.3585, 0.3515, 0.9334], ["Ga", 0.2687, 0.102, 0.0359], ["O", 0.3187, 0.2579, 0.0568], ["O", 0.7797, 0.9273, 0.447], ["Ga", 0.519, 0.0441, 0.1676], ["Ga", 0.3983, 0.6216, 0.8464], ["Ga", 0.6394, 0.9535, 0.8461], ["Ga", 0.7401, 0.682, 0.1601], ["Ga", 0.7405, 0.0281, 0.3337], ["Ga", 0.1412, 0.5151, 0.859], ["Ga", 0.7651, 0.2303, 0.9088], ["O", 0.9547, 0.7704, 0.9221], ["O", 0.5184, 0.8863, 0.6324], ["O", 0.2773, 0.2839, 0.3045], ["O", 0.0889, 0.705, 0.3337], ["O", 0.6944, 0.7243, 0.5654], ["O", 0.8578, 0.0908, 0.2516], ["Ga", 0.8189, 0.4548, 0.7248], ["O", 0.9371, 0.5019, 0.2132], ["O", 0.4221, 0.4407, 0.1548], ["Ga", 0.0263, 0.4431, 0.0995], ["Ga", 0.1154, 0.3635, 0.6544], ["O", 0.8563, 0.607, 0.7671], ["O", 0.4556, 0.3369, 0.4623], ["O", 0.5211, 0.3327, 0.9295], ["O", 0.4918, 0.1617, 0.6169], ["Ga", 0.4316, 0.0136, 0.6407], ["Ga", 0.2749, 0.3664, 0.4447], ["O", 0.9453, 0.9883, 0.0684], ["Ga", 0.6158, 0.7195, 0.9462], ["Ga", 0.9195, 0.202, 0.6576], ["O", 0.3755, 0.7519, 0.9449], ["O", 0.1027, 0.3859, 0.4849], ["O", 0.289, 0.5064, 0.3633], ["O", 0.6888, 0.7649, 0.2941], ["Ga", 0.4929, 0.1786, 0.4425], ["O", 0.8598, 0.0537, 0.6604], ["Ga", 0.797, 0.0319, 0.0861], ["O", 0.7481, 0.3812, 0.8569], ["Ga", 0.3748, 0.6322, 0.4216], ["Ga", 0.5931, 0.4353, 0.8175], ["O", 0.1303, 0.8249, 0.0946], ["Ga", 0.1875, 0.7845, 0.2385], ["Ga", 0.7812, 0.7573, 0.4319], ["O", 0.1377, 0.1492, 0.4298], ["O", 0.7749, 0.1901, 0.0615], ["Ga", 0.1907, 0.0344, 0.8171], ["O", 0.888, 0.8444, 0.7106], ["Ga", 0.2282, 0.7324, 0.0054], ["Ga", 0.5624, 0.4484, 0.5535], ["O", 0.2214, 0.8798, 0.3571], ["Ga", 0.5353, 0.5483, 0.1727], ["O", 0.5469, 0.5803, 0.8871], ["Ga", 0.8898, 0.6256, 0.9243], ["O", 0.4585, 0.7938, 0.4236], ["O", 0.3058, 0.4979, 0.8995], ["O", 0.7834, 0.9724, 0.9164], ["O", 0.1523, 0.5209, 0.6958], ["Ga", 0.2788, 0.5177, 0.2041], ["O", 0.8944, 0.741, 0.1712], ["O", 0.268, 0.3179, 0.5996], ["Ga", 0.5318, 0.7758, 0.2656], ["O", 0.4498, 0.9122, 0.2324], ["O", 0.6526, 0.1409, 0.418], ["O", 0.6621, 0.7895, 0.8027], ["O", 0.2483, 0.6948, 0.498], ["Ga", 0.0379, 0.2491, 0.9126], ["O", 0.054, 0.9539, 0.8096], ["O", 0.5711, 0.8779, 0.9768], ["O", 0.6883, 0.4091, 0.4497], ["Ga", 0.1708, 0.1649, 0.2745], ["O", 0.7564, 0.6555, 1.0], ["O", 0.0794, 0.1869, 0.6593], ["Ga", 0.3935, 0.2854, 0.1957], ["O", 0.4511, 0.0742, 0.0258], ["O", 0.6501, 0.1371, 0.8475], ["O", 0.1201, 0.3552, 0.83], ["O", 0.9337, 0.3636, 0.6746], ["Ga", 0.1028, 0.7911, 0.4846], ["O", 0.9334, 0.7789, 0.4885], ["Ga", 0.0223, 0.2679, 0.4214], ["Ga", 0.3981, 0.2761, 0.6748], ["O", 0.2708, 0.6722, 0.1547], ["O", 0.3942, 0.0489, 0.4631], ["O", 0.0032, 0.5223, 0.9569], ["O", 0.8368, 0.6066, 0.3817]]}, "structure_after_r2scan": {"lattice_angstrom": [[11.666, 0.065, 0.085], [0.065, 11.604, 0.072], [0.085, 0.072, 11.453]], "sites_fractional": [["Ga", 0.9589, 0.6404, 0.2874], ["O", 0.6688, 0.9961, 0.1866], ["O", 0.4877, 0.4034, 0.6962], ["O", 0.2401, 0.0616, 0.1837], ["Ga", 0.0389, 0.7938, 0.7844], ["Ga", 0.9736, 0.8371, 0.0659], ["O", 0.2645, 0.0275, 0.6749], ["Ga", 0.1482, 0.071, 0.5699], ["Ga", 0.7813, 0.4723, 0.3184], ["Ga", 0.7714, 0.7349, 0.7035], ["Ga", 0.8984, 0.9992, 0.8122], ["O", 0.1141, 0.7604, 0.651], ["O", 0.1782, 0.4616, 0.1074], ["O", 0.0586, 0.9497, 0.5291], ["O", 0.9091, 0.1788, 0.8412], ["Ga", 0.8949, 0.2282, 0.1808], ["Ga", 0.2297, 0.6509, 0.6493], ["O", 0.4971, 0.5901, 0.5195], ["Ga", 0.4228, 0.9109, 0.9297], ["Ga", 0.9014, 0.9274, 0.5587], ["O", 0.5722, 0.6939, 0.1089], ["Ga", 0.5013, 0.1652, 0.8865], ["O", 0.4887, 0.1754, 0.2558], ["O", 0.4608, 0.6302, 0.2832], ["O", 0.1609, 0.6825, 0.8711], ["O", 0.6906, 0.5272, 0.2001], ["O", 0.976, 0.3012, 0.0517], ["Ga", 0.5249, 0.7423, 0.5718], ["O", 0.4843, 0.0083, 0.8089], ["O", 0.3618, 0.2249, 0.8238], ["Ga", 0.7517, 0.2624, 0.4246], ["O", 0.6762, 0.4881, 0.6733], ["O", 0.1492, 0.1385, 0.9324], ["Ga", 0.369, 0.922, 0.3747], ["O", 0.8886, 0.2243, 0.4958], ["O", 0.8096, 0.3197, 0.2845], ["O", 0.3756, 0.6741, 0.6995], ["O", 0.0368, 0.2499, 0.2627], ["O", 0.2757, 0.965, 0.9392], ["Ga", 0.3594, 0.3517, 0.9315], ["Ga", 0.272, 0.1038, 0.0353], ["O", 0.315, 0.261, 0.0575], ["O", 0.7766, 0.9274, 0.449], ["Ga", 0.5183, 0.044, 0.1664], ["Ga", 0.3991, 0.6213, 0.8442], ["Ga", 0.6412, 0.9557, 0.8498], ["Ga", 0.7396, 0.6815, 0.1604], ["Ga", 0.7379, 0.029, 0.3345], ["Ga", 0.1421, 0.5155, 0.8613], ["Ga", 0.7652, 0.2304, 0.9093], ["O", 0.9548, 0.7685, 0.9224], ["O", 0.5085, 0.8809, 0.6322], ["O", 0.2764, 0.2847, 0.3038], ["O", 0.0867, 0.7077, 0.3327], ["O", 0.6913, 0.7254, 0.5663], ["O", 0.8583, 0.0883, 0.2536], ["Ga", 0.8194, 0.4561, 0.7253], ["O", 0.9401, 0.5003, 0.2197], ["O", 0.4231, 0.4414, 0.1529], ["Ga", 0.0273, 0.4424, 0.1018], ["Ga", 0.1148, 0.3658, 0.6563], ["O", 0.8549, 0.6077, 0.7662], ["O", 0.4548, 0.3356, 0.4618], ["O", 0.5206, 0.3326, 0.9295], ["O", 0.4893, 0.1596, 0.6151], ["Ga", 0.4296, 0.0126, 0.6387], ["Ga", 0.2741, 0.3661, 0.4446], ["O", 0.9455, 0.9862, 0.0674], ["Ga", 0.6144, 0.7196, 0.9457], ["Ga", 0.9213, 0.2027, 0.6604], ["O", 0.376, 0.7527, 0.9397], ["O", 0.1025, 0.3856, 0.4852], ["O", 0.2891, 0.506, 0.3636], ["O", 0.6862, 0.7659, 0.2932], ["Ga", 0.4926, 0.1785, 0.4395], ["O", 0.8611, 0.055, 0.6616], ["Ga", 0.7985, 0.0317, 0.0877], ["O", 0.7476, 0.3811, 0.8582], ["Ga", 0.375, 0.6294, 0.4221], ["Ga", 0.5939, 0.4354, 0.8173], ["O", 0.1292, 0.8241, 0.0928], ["Ga", 0.1876, 0.7866, 0.2379], ["Ga", 0.7792, 0.7584, 0.4315], ["O", 0.141, 0.1501, 0.433], ["O", 0.7785, 0.1898, 0.0627], ["Ga", 0.1886, 0.0326, 0.8196], ["O", 0.887, 0.8447, 0.7115], ["Ga", 0.2298, 0.7335, 0.0038], ["Ga", 0.5655, 0.448, 0.5528], ["O", 0.2208, 0.8803, 0.357], ["Ga", 0.5373, 0.5455, 0.1731], ["O", 0.5475, 0.5816, 0.884], ["Ga", 0.8894, 0.6257, 0.9237], ["O", 0.4557, 0.7918, 0.4217], ["O", 0.3069, 0.4977, 0.8958], ["O", 0.7833, 0.9718, 0.9195], ["O", 0.1479, 0.5233, 0.6962], ["Ga", 0.2805, 0.5204, 0.2033], ["O", 0.8935, 0.7381, 0.1708], ["O", 0.268, 0.3244, 0.6028], ["Ga", 0.5299, 0.7739, 0.2638], ["O", 0.4497, 0.9119, 0.2295], ["O", 0.6527, 0.1425, 0.4187], ["O", 0.6627, 0.7938, 0.8035], ["O", 0.2467, 0.6923, 0.4951], ["Ga", 0.0382, 0.2483, 0.9126], ["O", 0.0533, 0.9532, 0.8107], ["O", 0.5691, 0.8786, 0.98], ["O", 0.6892, 0.4068, 0.4495], ["Ga", 0.1738, 0.1642, 0.2758], ["O", 0.7557, 0.6568, 0.9989], ["O", 0.0797, 0.1856, 0.6624], ["Ga", 0.3934, 0.2865, 0.1944], ["O", 0.4505, 0.0782, 0.025], ["O", 0.6523, 0.1381, 0.8491], ["O", 0.1212, 0.3556, 0.8317], ["O", 0.9352, 0.3641, 0.6772], ["Ga", 0.1001, 0.7914, 0.4831], ["O", 0.9307, 0.779, 0.4881], ["Ga", 0.0243, 0.2683, 0.4228], ["Ga", 0.3991, 0.2778, 0.6713], ["O", 0.2746, 0.6756, 0.1546], ["O", 0.3965, 0.0471, 0.4606], ["O", 0.0019, 0.5219, 0.9574], ["O", 0.8341, 0.6073, 0.3828]]}, "notes_on_the_results": {"known_limit": "Against 12 measured cases on GaN and SiC, ten of this method's conduction edges were within about 0.8 eV, as often high as low. MgO's was about 3 eV too low, and that of an oxide of Al and Ti 1.5 eV too high. So a change in the barrier for electrons between insulators was no better than predicting none. "}, "run_times": ["r²SCAN and HSE06 on the channel's crystal in our DFT code (4 atoms): 11 s on 16 vCPUs (Intel Xeon).", "melt, quench and vibrations of the glass with PET-MAD, 6 runs (125 atoms): 2,142 to 2,286 s each on 4 vCPUs (AMD EPYC).", "r²SCAN relaxation of the glass in our DFT code, 6 runs (125 atoms): 135 to 645 s each on 16 vCPUs (AMD EPYC, Intel Xeon).", "levels of the glass in our DFT code, once with HSE06 and twice with dielectric-dependent PBE0, 6 runs (125 atoms): 434 to 827 s each on 16 vCPUs (AMD EPYC).", "melt and quench of the insulator on the channel with PET-MAD, 10 runs (307 atoms): 1,399 to 2,267 s each on 16 vCPUs (AMD EPYC).", "r²SCAN relaxation of the stack in our DFT code, 10 runs (397 atoms): 241 to 685 s each on 16 vCPUs (AMD EPYC, Intel Xeon)."]}